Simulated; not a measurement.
{"formula": "Zn3V2TeO10", "space_group": "P2_1/c", "property": "effective masses", "method": {"name": "r²SCAN without spin–orbit coupling or phonons, as the bare bands' conductivity masses, averaged over each edge's carriers at 300 K", "program": "The DFT code and BoltzTraP2 26.3.1"}, "notes": ["A carrier's mass is the harmonic mean over directions.", "The distance to the next band is the least at one k-point, among the states within 0.1 eV of the edge.", "A density-of-states mass gives the effective density of states at 300 K, and can lie under the conductivity mass where a band isn't parabolic.", "Values are capped at 50 mₑ. A heavier mass is only rough, and the interpolation's noise can make it far too light.", "The remaining notes are on the crystal's structure and ground state.", "In our tests on thirteen oxides of pentavalent V, the gap in r²SCAN was from 13% narrower than the measured one to 30% wider, and more often wider."], "caution": "Some of these results are doubtful; see the notes after them.", "structure": {"cell": {"a": 5.247, "b": 30.438, "c": 5.499, "beta": 98.67}, "sites": [["Zn", "4e", 0.0793, 0.2267, 0.2163], ["Zn", "4e", 0.1933, 0.0581, 0.3541], ["Zn", "4e", 0.2776, 0.6297, 0.2309], ["V", "4e", 0.2533, 0.5551, 0.7808], ["V", "4e", 0.4273, 0.7055, 0.7702], ["Te", "4e", 0.1724, 0.1311, 0.9272], ["O", "4e", 0.0146, 0.1641, 0.1588], ["O", "4e", 0.105, 0.5848, 0.5147], ["O", "4e", 0.1162, 0.5789, 0.0171], ["O", "4e", 0.1848, 0.5018, 0.7608], ["O", "4e", 0.1851, 0.7397, 0.6426], ["O", "4e", 0.3023, 0.2309, 0.5665], ["O", "4e", 0.3154, 0.6683, 0.9473], ["O", "4e", 0.3858, 0.0996, 0.1724], ["O", "4e", 0.4283, 0.0646, 0.6703], ["O", "4e", 0.4695, 0.1761, 0.9772]], "relaxed_in": "r²SCAN", "starting_structure": "a calculated one from the Materials Project"}, "values": {"electron_mass_mₑ": 5.8, "electron_masses_by_direction_mₑ": {"at 3° from [101]": 3.1, "along [10−1]": 5.2, "along b": "over 50"}, "electron_density_of_states_mass_mₑ": 4.7, "effective_density_of_conduction_states_at_300_K_per_cm3": 2.6e+20, "conduction_bottom_at": "Γ", "distance_to_the_next_conduction_band_eV": 0.0, "hole_mass_mₑ": 4.0, "hole_masses_by_direction_mₑ": {"at 17° from the normal to the bc plane": 2.5, "along b": 5.3, "at 17° from c": 6.1}, "hole_density_of_states_mass_mₑ": 3.6, "effective_density_of_valence_states_at_300_K_per_cm3": 1.7e+20, "valence_top_at": "Γ", "distance_to_the_next_valence_band_eV": 0.0}, "ground_state": {"method": "r²SCAN", "program": "dft", "energy_above_hull_meV_per_atom": 0, "magnetic_order": "none"}, "notes_on_the_results": {"notes": ["Electrons, whose edge lies at Γ: 3.10 mₑ at 3° from [101], 5.15 along [10−1] and 1000 along b, with a harmonic mean of 5.79. Their density-of-states mass, with all bands and valleys, is 4.75 mₑ. Two bands meet at the edge, to within 5 meV."], "on_the_method": {"known_error": "We have no test on bands as narrow as its electrons' and holes', whose masses depend strongly on the functional, and whose real carriers often hop as small polarons."}}, "run_times": {"this_property": ["r²SCAN single point with band energies, 7 runs (64 atoms, 20 k-points): from 36 s (bands at 31 k-points) to 2.5 min (bands at 160 k-points) on 16 vCPUs (AMD EPYC), summing to 14 min.", "BoltzTraP2, band interpolation and Boltzmann transport (64 atoms, 22 bands, 338 irreducible k-points): 6 s on 4 vCPUs (AMD EPYC).", "Together these used 3.8 vCPU-hours."]}}